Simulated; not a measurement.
{"material": "amorphous SiO₂/largely crystalline HfO₂ with an oxide layer of 50% Ga and 50% In", "family": "dipole layers between amorphous silica and largely crystalline hafnia", "design": {"dopant": "Ga", "codopant": "In", "share": 50}, "added_cations_1e14_per_cm2": {"Ga": 3.63, "In": 3.63}, "method": "Learned potentials made this structure. NEP89 quenched the two films, and PET-MAD relaxed them, and then, with every mass set to 25 u, melted the middle of the stack at 5000 K, held it at 3200 K for 4.5 ps, cooled it to 1400 K in 9 ps and then to 100 K, and relaxed it. r²SCAN at 500 eV (PAW, Γ point, dipole correction) then relaxed it for up to 12 steps, towards 0.12 eV/Å. Atoms tagged 0 stayed where the potentials put them, and those tagged 2 moved as one body. The undoped stacks' and crystalline oxides' values were calculated beforehand in the DFT code, with the same PAW files. A threshold shift is the vacuum step of a blank, which is the same stack with a layer of HfO₂, less this stack's.", "check_against_measurements": "This method missed its check: for six elements, differences between mean shifts were 0.32 V off, where 0.25 was allowed and predicting no change gives 0.44. That supports a large change's direction, and not its size. The other quantities are unchecked. No measured shift was compared for Ga. No measured shift was compared for In.", "limits": "There is no silicon channel, gate metal or fixed charge, and the layer was put at the interface by hand. The potentials have no explicit long-range electrostatics. PET-MAD's energies favour large dipoles more than r²SCAN's do, so it probably exaggerates differences between layers. The slab's free faces can set its gap. The melt's height is fixed by an assumed volume for each oxide, which the added thickness mostly repeats.", "note": "This is one small glass. Its step scatters from glass to glass by 0.6 to 1.2 V, depending on the layer, so only the mean of many is a prediction. A state's shares are as the DFT code divides it among the atoms, and another division would give other shares.", "zero_of_the_shifts": "The blank only adds HfO₂ to HfO₂, which should shift nothing, yet its vacuum step lies 0.26 ± 0.05 V from that of the stack with no layer, for an unknown cause. So the zero of these shifts is unsure by about that much, and those from the blank were mostly more negative than the measured ones. This layer's mean shift is negative from the blank and positive from the stack with no layer, so the calculation doesn't show which way it moves a threshold.", "threshold_shift_of_all_cells_V": {"mean": -0.091, "standard_error": 0.069, "cells": 128, "mean_from_the_stack_with_no_layer": 0.173}, "r2SCAN": {"vacuum_step_hafnia_less_silica_eV": -2.479, "slab_gap_eV": 2.663, "highest_filled_state_shares": {"O": 0.96, "Si": 0.03, "Hf": 0.0, "In": 0.01, "Ga": 0.0}, "lowest_empty_state_shares": {"O": 0.51, "Si": 0.01, "Hf": 0.06, "In": 0.4, "Ga": 0.03}, "threshold_shift_V": 0.551, "largest_force_left_eV_per_angstrom": 0.06, "dopants": {"Ga": {"effective_coordination_number": 3.93, "oxygen_bond_angstrom": 1.853, "share_of_its_oxygens_on_Si": 0.14, "share_of_its_oxygens_on_Hf": 0.64}, "In": {"effective_coordination_number": 4.52, "oxygen_bond_angstrom": 2.15, "share_of_its_oxygens_on_Si": 0.06, "share_of_its_oxygens_on_Hf": 0.81}}, "Si_O_Si_bridges": 45, "oxygens_on_one_Si": 6, "O_O_bonds": 0}, "structure_from_the_learned_potentials": {"cell_angstrom": [10.5, 10.5, 29.0], "elements": "O O O O Si O O Si Si Si O O Si O O O O Si Si O O O O O Si Si O Si O O O O O Si Si Si O Si Si Si Si O O O O O O Si O O O O O O O O O O Si Si Si O O Si O O Si O O O Si O O O O O Hf O O Hf O O O O Hf O O O O O O O Hf O Hf O Hf O O Hf O O Hf Hf Hf Hf O Hf Hf O O Hf O O Hf O O O O O O Hf Hf O Hf O O O O O Hf Hf Hf O O Hf O Hf O O Hf O O O O O In O O O In O O In Ga O In Ga O O Ga O Ga O", "tags": "10110100000110001001000101100101011111111000110110010101111011101001000121111222212212211111221112221112111221121212212121112112121222221221122211111111111111111111", "positions_angstrom": [[2.514, 5.732, 10.748], [8.428, 9.501, 7.502], [1.254, 2.693, 9.674], [1.875, 6.096, 13.486], [6.46, 1.243, 6.025], [8.217, 6.688, 10.915], [7.334, 5.438, 5.742], [0.918, 10.482, 6.539], [5.293, 10.36, 8.27], [8.407, 6.592, 6.201], [3.147, 2.494, 6.108], [5.854, 6.391, 12.554], [8.598, 8.244, 10.708], [2.041, 4.934, 6.078], [6.105, 4.55, 7.992], [6.341, 0.931, 7.618], [5.121, 10.363, 9.849], [0.314, 2.493, 8.352], [7.405, 8.448, 8.197], [1.266, 10.383, 10.201], [0.814, 1.424, 7.262], [8.409, 8.034, 5.37], [5.873, 8.886, 7.809], [5.056, 5.248, 10.217], [0.693, 5.272, 6.946], [4.92, 10.213, 11.434], [5.327, 1.19, 12.024], [3.574, 0.929, 6.154], [9.287, 2.164, 8.745], [5.085, 2.722, 9.82], [3.861, 0.274, 7.629], [3.394, 9.865, 11.796], [2.281, 0.068, 5.641], [0.838, 9.104, 9.326], [2.359, 5.156, 12.289], [9.183, 5.433, 11.176], [8.627, 4.184, 10.31], [1.409, 6.398, 9.78], [8.802, 2.578, 10.262], [5.765, 7.898, 13.197], [1.869, 10.383, 11.728], [7.872, 6.982, 7.693], [10.147, 10.115, 5.591], [5.003, 0.852, 5.355], [5.851, 9.054, 12.053], [1.856, 7.95, 9.798], [0.218, 3.897, 7.611], [5.992, 2.378, 11.145], [1.892, 1.466, 12.048], [9.927, 5.966, 6.175], [1.153, 6.205, 8.174], [4.365, 8.074, 13.957], [7.592, 0.254, 5.365], [0.937, 9.543, 12.72], [3.555, 4.084, 8.119], [7.427, 1.843, 10.628], [3.877, 4.649, 12.575], [8.12, 9.259, 17.826], [0.999, 2.57, 11.295], [6.264, 4.364, 6.36], [5.25, 5.069, 11.832], [9.884, 8.564, 9.77], [0.064, 5.942, 10.526], [4.898, 4.13, 9.032], [9.917, 2.175, 11.38], [6.743, 2.852, 5.91], [3.355, 4.049, 6.493], [1.325, 3.91, 12.113], [0.94, 9.397, 7.743], [4.732, 4.597, 5.805], [8.635, 9.6, 5.892], [7.39, 8.741, 9.774], [4.485, 9.556, 21.829], [3.085, 2.485, 18.03], [3.095, 0.788, 20.071], [9.025, 9.772, 15.21], [1.765, 6.053, 19.373], [7.254, 0.81, 23.589], [1.956, 9.555, 21.623], [0.714, 2.557, 23.211], [7.254, 7.813, 23.601], [5.595, 2.029, 18.396], [7.254, 4.306, 23.595], [4.811, 4.311, 23.638], [9.898, 8.874, 13.72], [4.811, 7.805, 23.64], [4.49, 2.559, 21.824], [8.376, 7.799, 19.981], [5.851, 7.629, 19.711], [5.246, 9.765, 18.519], [3.064, 4.276, 20.005], [3.202, 5.791, 17.985], [5.959, 2.557, 23.218], [9.733, 9.556, 21.832], [9.231, 0.783, 17.726], [0.262, 1.491, 16.745], [7.286, 2.709, 19.528], [4.812, 0.809, 23.64], [7.205, 6.066, 21.64], [5.958, 9.556, 23.221], [6.054, 7.876, 16.661], [3.074, 7.86, 19.695], [6.931, 9.342, 19.534], [0.709, 6.057, 23.214], [1.702, 2.579, 19.512], [1.589, 9.664, 19.508], [8.029, 0.736, 19.758], [3.371, 7.807, 22.109], [5.954, 6.058, 23.221], [0.534, 4.708, 15.596], [8.363, 4.376, 20.068], [8.618, 7.809, 22.122], [0.205, 9.508, 17.772], [7.204, 9.558, 21.636], [7.059, 5.963, 19.545], [4.488, 6.059, 21.821], [10.066, 4.311, 23.642], [8.67, 2.765, 18.041], [2.007, 7.81, 23.587], [5.262, 10.461, 15.555], [9.734, 6.061, 21.828], [4.431, 4.11, 18.297], [4.441, 7.599, 18.065], [2.71, 10.194, 17.854], [3.374, 4.308, 22.106], [7.013, 8.117, 14.245], [5.874, 4.208, 19.724], [1.961, 2.56, 21.623], [7.57, 0.907, 16.495], [2.007, 4.304, 23.58], [7.116, 9.431, 15.852], [3.376, 0.807, 22.106], [8.622, 4.309, 22.121], [10.067, 0.809, 23.64], [9.737, 2.561, 21.828], [0.713, 9.555, 23.213], [0.543, 7.844, 19.797], [8.624, 0.808, 22.118], [2.007, 0.805, 23.577], [10.264, 7.209, 14.74], [9.682, 7.797, 18.324], [1.958, 6.064, 21.627], [10.065, 7.805, 23.645], [7.21, 2.563, 21.634], [5.389, 3.879, 16.375], [8.752, 8.905, 12.152], [6.793, 5.928, 16.195], [0.592, 6.508, 17.639], [9.257, 5.089, 12.729], [2.171, 10.125, 15.044], [5.852, 1.937, 16.157], [0.487, 0.932, 19.492], [8.37, 4.878, 15.549], [1.727, 6.495, 15.563], [1.424, 0.125, 16.559], [0.663, 4.23, 18.998], [9.808, 4.482, 17.303], [9.776, 5.396, 14.393], [5.644, 5.848, 17.961], [6.188, 3.734, 12.03], [4.131, 0.785, 18.519], [8.373, 6.156, 17.938], [3.74, 9.234, 15.182], [3.198, 7.828, 16.389]]}, "structure_after_r2SCAN": {"cell_angstrom": [10.5, 10.5, 29.0], "elements": "O O O O Si O O Si Si Si O O Si O O O O Si Si O O O O O Si Si O Si O O O O O Si Si Si O Si Si Si Si O O O O O O Si O O O O O O O O O O Si Si Si O O Si O O Si O O O Si O O O O O Hf O O Hf O O O O Hf O O O O O O O Hf O Hf O Hf O O Hf O O Hf Hf Hf Hf O Hf Hf O O Hf O O Hf O O O O O O Hf Hf O Hf O O O O O Hf Hf Hf O O Hf O Hf O O Hf O O O O O In O O O In O O In Ga O In Ga O O Ga O Ga O", "tags": "10110100000110001001000101100101011111111000110110010101111011101001000121111222212212211111221112221112111221121212212121112112121222221221122211111111111111111111", "positions_angstrom": [[2.484, 5.691, 10.737], [8.428, 9.501, 7.502], [1.238, 2.661, 9.695], [1.858, 6.091, 13.443], [6.46, 1.243, 6.025], [8.245, 6.757, 10.993], [7.334, 5.438, 5.742], [0.918, 10.482, 6.539], [5.293, 10.36, 8.27], [8.407, 6.592, 6.201], [3.147, 2.494, 6.108], [5.896, 6.287, 12.538], [8.583, 8.309, 10.704], [2.041, 4.934, 6.078], [6.105, 4.55, 7.992], [6.341, 0.931, 7.618], [5.055, 10.356, 9.843], [0.314, 2.493, 8.352], [7.405, 8.448, 8.197], [1.292, 10.373, 10.176], [0.814, 1.424, 7.262], [8.409, 8.034, 5.37], [5.873, 8.886, 7.809], [5.037, 5.233, 10.226], [0.693, 5.272, 6.946], [4.859, 10.186, 11.417], [5.314, 1.141, 12.021], [3.574, 0.929, 6.154], [9.287, 2.164, 8.745], [5.054, 2.709, 9.815], [3.861, 0.274, 7.629], [3.342, 9.873, 11.86], [2.281, 0.068, 5.641], [0.839, 9.092, 9.317], [2.336, 5.12, 12.271], [9.112, 5.408, 11.075], [8.48, 4.213, 10.179], [1.384, 6.368, 9.772], [8.736, 2.609, 10.212], [5.741, 7.813, 13.076], [1.792, 10.334, 11.73], [7.872, 6.982, 7.693], [10.147, 10.115, 5.591], [5.003, 0.852, 5.355], [5.78, 8.982, 11.964], [1.823, 7.922, 9.824], [0.218, 3.897, 7.611], [5.966, 2.326, 11.116], [1.716, 1.397, 12.115], [9.927, 5.966, 6.175], [1.153, 6.205, 8.174], [4.354, 7.924, 13.861], [7.592, 0.254, 5.365], [0.839, 9.378, 12.601], [3.555, 4.084, 8.119], [7.394, 1.81, 10.584], [3.855, 4.618, 12.58], [7.838, 9.262, 17.538], [0.93, 2.551, 11.307], [6.264, 4.364, 6.36], [5.228, 4.995, 11.823], [9.877, 8.584, 9.777], [0.023, 5.858, 10.456], [4.898, 4.13, 9.032], [9.831, 2.26, 11.364], [6.743, 2.852, 5.91], [3.355, 4.049, 6.493], [1.333, 3.861, 12.132], [0.94, 9.397, 7.743], [4.732, 4.597, 5.805], [8.635, 9.6, 5.892], [7.369, 8.752, 9.766], [4.139, 9.514, 21.499], [2.779, 2.451, 17.701], [2.8, 0.763, 19.747], [8.928, 9.825, 15.212], [1.466, 6.022, 19.062], [6.908, 0.768, 23.259], [1.61, 9.512, 21.293], [0.368, 2.514, 22.881], [6.908, 7.77, 23.271], [5.303, 1.984, 18.027], [6.908, 4.263, 23.265], [4.464, 4.268, 23.308], [9.766, 8.904, 13.666], [4.464, 7.762, 23.31], [4.143, 2.516, 21.494], [8.06, 7.772, 19.665], [5.552, 7.587, 19.406], [4.943, 9.734, 18.24], [2.759, 4.26, 19.669], [2.851, 5.736, 17.59], [5.613, 2.515, 22.888], [9.386, 9.514, 21.502], [8.994, 0.712, 17.218], [0.066, 1.493, 16.388], [6.994, 2.634, 19.175], [4.466, 0.767, 23.31], [6.859, 6.023, 21.31], [5.611, 9.514, 22.891], [5.791, 7.899, 16.416], [2.769, 7.797, 19.383], [6.632, 9.316, 19.228], [0.363, 6.015, 22.884], [1.391, 2.554, 19.176], [1.283, 9.648, 19.175], [7.676, 0.688, 19.482], [3.025, 7.764, 21.779], [5.607, 6.015, 22.891], [0.25, 4.633, 15.432], [8.043, 4.323, 19.727], [8.272, 7.766, 21.792], [-0.05, 9.48, 17.481], [6.858, 9.516, 21.306], [6.738, 5.919, 19.21], [4.142, 6.016, 21.491], [9.72, 4.268, 23.312], [8.406, 2.666, 17.718], [1.661, 7.768, 23.257], [5.032, 10.419, 15.254], [9.388, 6.018, 21.498], [4.125, 4.081, 17.92], [4.155, 7.601, 17.768], [2.443, 10.174, 17.546], [3.028, 4.266, 21.776], [7.01, 8.053, 14.11], [5.576, 4.152, 19.334], [1.614, 2.517, 21.293], [7.284, 0.94, 16.095], [1.661, 4.262, 23.25], [6.868, 9.431, 15.623], [3.03, 0.765, 21.776], [8.276, 4.267, 21.791], [9.721, 0.766, 23.31], [9.39, 2.518, 21.498], [0.366, 9.512, 22.883], [0.227, 7.824, 19.52], [8.278, 0.766, 21.788], [1.661, 0.762, 23.247], [10.046, 7.152, 14.529], [9.398, 7.79, 18.033], [1.612, 6.021, 21.297], [9.719, 7.763, 23.315], [6.863, 2.52, 21.304], [5.066, 3.871, 16.036], [8.638, 9.073, 12.107], [6.485, 5.955, 15.854], [0.311, 6.513, 17.371], [9.18, 4.893, 12.575], [2.062, 10.19, 14.725], [5.548, 1.936, 15.77], [0.203, 0.909, 19.17], [8.05, 4.839, 15.293], [1.515, 6.376, 15.46], [1.263, 0.172, 16.214], [0.344, 4.209, 18.716], [9.448, 4.423, 17.062], [9.518, 5.345, 14.231], [5.314, 5.841, 17.627], [6.152, 3.661, 12.031], [3.848, 0.768, 18.199], [8.077, 6.146, 17.632], [3.548, 9.174, 14.876], [2.929, 7.864, 16.128]]}, "run_times": ["melt and quench of 2 cells with the learned potential PET-MAD, 64 runs (164 atoms): 2,065 to 4,685 s each on 4 vCPUs (AMD EPYC, Intel Xeon).", "r²SCAN relaxation, 128 runs (164 atoms): 97 to 764 s each on 16 vCPUs (AMD EPYC, Intel Xeon).", "HSE06 single point, 4 runs (164 atoms): 404 to 773 s each on 16 vCPUs (AMD EPYC, Intel Xeon)."]}